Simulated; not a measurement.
{"formula": "ZrFe4Cu", "space_group": "F-43m", "property": "plasma frequency and Fermi velocity", "method": {"name": "r²SCAN", "program": "The DFT code and BoltzTraP2 26.3.1", "known_error": "In our tests on 28 metals, its plasma frequencies missed the measured ones by 13% in the median and were mostly too high, most of all in the magnets Fe and FeSn, at 1.7 and 2.6 times the measured."}, "notes": ["BoltzTraP2 interpolated the bands from 104 irreducible k-points. The sums over the Fermi surface are at 300 K, without spin–orbit coupling. The plasma frequency is Drude's, unscreened. All electrons are taken to have one mean free path λ, which isn't calculated. Correlations that make electrons heavier are left out.", "These are the figures of the magnetic order that is given, and can change much with that order.", "The remaining notes are on the crystal's structure and ground state.", "r²SCAN puts the magnetic metals Cr, Fe and Co too low in energy beside many of their compounds, so one that has been made can seem unstable, most of all where that element is among its competing phases.", "r²SCAN can give a metal moments that are too large, or that the real one lacks, and can choose the wrong order."], "structure": {"cell": {"a": 6.885}, "sites": [["Zr", "4a", 0, 0, 0], ["Fe", "16e", 0.6256, 0.6256, 0.6256], ["Cu", "4c", 0.25, 0.25, 0.25]], "relaxed_in": "r²SCAN", "starting_structure": "a calculated one from the Alexandria database"}, "values": {"plasma_frequency_eV": 3.27, "rms_fermi_velocity_1e5_m_per_s": 3.76, "resistivity_times_mean_free_path_1e-16_ohm_m2": 20.2, "spin_polarisation_of_current_percent": 46}, "ground_state": {"method": "r²SCAN", "program": "dft", "energy_above_hull_meV_per_atom": 128, "magnetic_order": "ferrimagnetic"}, "notes_on_the_results": {"notes": ["The mean plasma frequency is 2.79 eV for the majority spin and 1.71 eV for the minority spin, which add in squares. In these sums the two spins have 0.18 and 0.22 states per eV and atom, with root-mean-square velocities of 4.77 and 2.65 × 10⁵ m/s. With one relaxation time, the current's spin polarisation is 46%, in favour of the majority spin."]}, "run_times": {"this_property": ["r²SCAN single point with band energies, 2 runs (6 atoms, 10×10×10 k-mesh, spin-polarised): 22 s (bands at 45 k-points) and 28 s (bands at 104 k-points) on 4 vCPUs (AMD EPYC).", "r²SCAN single point with band energies (6 atoms, 10×10×10 k-mesh, bands at 320 k-points, spin-polarised): 20 s on 16 vCPUs (AMD EPYC).", "BoltzTraP2, band interpolation and Boltzmann transport, 2 runs (6 atoms): 8 s (12 bands, 45 irreducible k-points) and 10 s (13 bands, 104 irreducible k-points) on 4 vCPUs (AMD EPYC).", "Together these used 9.9 vCPU-minutes."]}}